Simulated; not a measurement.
{"formula": "UNI", "space_group": "P4/nmm", "property": "magnetic ordering temperature, exchange couplings and magnons", "method": {"name": "r²SCAN linear response, with a classical Monte Carlo", "program": "The DFT code and UppASD 6.0.2", "known_error": "Our tests had too few crystals with such spins to give its error, but a weak ferromagnet's temperature can be over ten times too high."}, "notes": ["These values belong to the calculated collinear order, which may well not be the real one, and another order would have others.", "The spins are turned slightly, with all the electrons free to relax, and the energy is mapped on E = −Σ J e·e over pairs of unit vectors, so a positive J favours parallel spins.", "The response is on a k-mesh of 1,014 points, with 72 empty bands and a smearing of 0.1 eV.", "The Curie–Weiss temperature is much rougher than an ordering temperature, and can have the wrong sign where couplings compete.", "The remaining notes are on the crystal's structure and ground state.", "A partly filled 5f shell has several states in r²SCAN, and a calculation can end in one that is up to 0.1 eV per atom above the lowest, with another gap and another ranking of the magnetic orders. In our tests against measurement, r²SCAN bound U₂N₃ too strongly, by 0.12 to 0.15 eV per atom, though it had UN's formation energy right.", "The ground state's moments on uranium are the spins alone, without the orbital moments that spin–orbit coupling brings. The real moments on uranium, and their order, may be quite different, or they may vanish.", "r²SCAN+rVV10 can give a metal moments that are too large, or that the real one lacks, and can choose the wrong order."], "caution": "Some of these results are doubtful; see the notes after them.", "structure": {"origin_choice": 2, "cell": {"a": 3.909, "c": 9.418}, "sites": [["U", "2c", 0.25, 0.25, 0.1218], ["N", "2a", 0.75, 0.25, 0], ["I", "2c", 0.25, 0.25, 0.669]], "relaxed_in": "r²SCAN+rVV10", "starting_structure": "a measured one from the Crystallography Open Database"}, "values": {"curie_temperature_K": null}, "ground_state": {"method": "r²SCAN+rVV10", "program": "dft", "energy_above_hull_meV_per_atom": 0, "magnetic_order": "ferromagnetic", "kind_of_order_is_decided_in_this_method": false}, "notes_on_the_results": {"notes": ["Because of the f moments of U, none of the figures below is given as a value.", "An oxide or a halide without a gap is often a false metal, whose couplings can be far from the real crystal's.", "In this calculation it is a metal. Its spins are U 2.00 μB, with what they induce around them. The moment on N (0.13 μB) counts as induced, and not as a spin. Spin–orbit coupling is left out, and the functional describes the f moments of U badly, so what follows may be far from the truth.", "The chief couplings in meV, each with the first atom's number of such neighbours: U–U +29.3 (4 at 3.59 Å), +12.1 (4 at 3.91 Å), −0.5 (4 at 7.82 Å), +0.04 (8 at 9.43 Å), −0.04 (2 at 9.43 Å).", "All of one atom's couplings add up to: U +164 meV. The model fades them out between 7 and 14 Å, and each sum is of the faded ones, though the chief couplings are given whole.", "In the model this order is stable against every small turn, so no spiral, canting or other order lies lower.", "In a classical Monte Carlo (UppASD) it orders at 309 K, against 633 K in mean field. In one direction its order has next to no stiffness, since its layers or chains are hardly coupled or since couplings cancel, and a lone layer or chain of such spins never quite orders. So the Monte Carlo's figure is only an estimate: the temperature at which the order spreads across the finite sample that was simulated, or across one of its layers. Whether and where the real crystal orders would depend on its anisotropy and on quantum fluctuations, which are left out. The Curie–Weiss temperature is +633 K.", "Magnons, by UppASD's linear spin-wave theory without anisotropy: their band is 234 meV wide, and the stiffness D of ħω = Dq² is 77 meV Å², the geometric mean of three principal values that run from 2.8 to 410. That is an exchange stiffness A of 0.86 pJ/m. The higher magnons would be broadened by the electrons' spin flips.", "The remaining notes are on the crystal's structure and ground state.", "The magnetic order is undecided, since the lowest states are too close to rank with confidence.", "r²SCAN puts the filled 5f levels of uranium too high and the empty ones too low, which can close a gap, and then makes its magnetic order unreliable. Such salts are usually insulators, so the real crystal may well have a gap.", "Spin–orbit coupling takes the ground state's density of states at the Fermi level from 0.48 to 0.37 per eV per atom."]}, "run_times": {"this_property": ["r²SCAN single point (6 atoms, 100 k-points, spin-polarised, light settings): 16 s on 4 vCPUs (AMD EPYC).", "r²SCAN single point with exchange couplings (6 atoms, 1,014 k-points, spin-polarised): 12 min on 16 vCPUs (AMD EPYC).", "UppASD, classical Heisenberg Monte Carlo temperature scan with the model's ground state and spin waves (2 spins and 154 couplings per cell, supercells of some thousands of spins): 29 s on 16 vCPUs (AMD EPYC).", "Together these used 3.5 vCPU-hours."]}}